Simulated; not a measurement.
{"formula": "Ti2Ni2AlSb", "space_group": "I-42d", "property": "lattice thermal conductivity", "of": {"temperature_K": 300}, "method": {"name": "the phonons' Boltzmann equation with three-phonon, four-phonon and isotope scattering, and wave-like tunnelling between branches, on forces from r²SCAN", "program": "The DFT code, phono3py 4.13 and FourPhonon 1.3, with our own scripts for the force constants", "known_error": "In our test of r²SCAN near 300 K on 44 crystals that are bonded in three dimensions, it lay typically 13% above single crystals' measured values and 50% above polycrystals', and one in ten was off by a factor of 2."}, "notes": ["The conductivity is a mean over directions, for the perfect lattice as it is at 0 K, whether or not that survives to this temperature.", "The force constants were fitted to the forces in 118 randomly displaced supercells, with Born charges found by perturbation theory with r²SCAN.", "The strongest bonds set the cubic forces' share, which says little of a loosely held atom.", "The carriers' medians are weighted by the heat that each mode carries, and that of the free path needn't be the product of the other two. These medians follow whichever modes still carry the heat, so more scattering can raise them.", "Branches are counted from the lowest at each wavevector.", "The phonons' mesh has 810 wavevectors, and a listed mode's share of the heat is that of all its equivalent wavevectors together. The modes nearest Γ also stand for the longer waves that the mesh misses, so their shares, and those of the lowest frequencies, depend on the mesh.", "Tunnelling between branches is in the conductivity, and is left out of the shares of the heat and of the medians.", "The crystal is taken as perfectly ordered, and any mixing of its elements on one kind of site, as in a solid solution, would usually lower the conductivity, and greatly if their masses differ widely.", "Wavevectors q are in the reciprocal axes of the conventional cell.", "The values leave out spin–orbit coupling.", "The remaining notes are on the crystal's structure and ground state.", "In an intermetallic compound, boride, carbide or silicide of a transition metal, the gap in r²SCAN can be too wide as well as too narrow."], "values": {"conductivity_W_per_m_K": 13, "conductivity_by_axis_W_per_m_K": {"a": 13, "b": 13, "c": 12}, "isotopically_pure_conductivity_W_per_m_K": 13, "conductivity_in_100_nm_grains_W_per_m_K": 6.8, "conductivity_by_axis_within_one_100_nm_grain_W_per_m_K": {"a": 7.1, "b": 7.1, "c": 6.2}, "frequency_below_which_heat_is_carried_in_100_nm_grains_cm-1": {"50%": 91, "90%": 205}, "percent_of_heat_by_the_lowest_three_branches_in_100_nm_grains": 70, "lattice_thermal_diffusivity_mm2_per_s": 5.6, "isochoric_heat_capacity_MJ_per_m3_K": 2.3, "heat_carriers": {"median_free_path_nm": 91, "median_speed_km_per_s": 3.5, "median_lifetime_ps": 21, "percent_of_heat_capacity_that_carries_half_the_heat": 0.82}, "frequency_below_which_heat_is_carried_cm-1": {"50%": 69, "90%": 171}, "percent_of_heat_by_frequency_cm-1": {"0 to 25": 8, "25 to 50": 21, "50 to 75": 24, "75 to 100": 21, "100 to 125": 10, "125 to 150": 2, "150 to 175": 4, "175 to 200": 3, "200 to 225": 2, "over 225": 4}, "percent_of_heat_by_branch": {"1": 24, "2": 29, "3": 30, "4": 2, "5": 1, "6": 0, "7 to 36": 14}, "modes_that_carry_the_most_heat": [{"branch": 3, "at": "q = (1/9, 0, 0)", "equivalent_wavevectors": 4, "frequency_cm-1": 41, "speed_km_per_s": 6.3, "lifetime_ps": 86, "percent_of_heat": 5.4}, {"branch": 3, "at": "q = (1/9, 0, 1/5)", "equivalent_wavevectors": 8, "frequency_cm-1": 54, "speed_km_per_s": 6.0, "lifetime_ps": 45, "percent_of_heat": 4.3}, {"branch": 2, "at": "q = (1/9, 0, 0)", "equivalent_wavevectors": 4, "frequency_cm-1": 23, "speed_km_per_s": 3.6, "lifetime_ps": 120, "percent_of_heat": 2.6}, {"branch": 1, "at": "q = (1/9, 0, 0)", "equivalent_wavevectors": 4, "frequency_cm-1": 23, "speed_km_per_s": 3.5, "lifetime_ps": 120, "percent_of_heat": 2.5}, {"branch": 3, "at": "q = (1/9, 1/9, 1/5)", "equivalent_wavevectors": 8, "frequency_cm-1": 66, "speed_km_per_s": 5.9, "lifetime_ps": 30, "percent_of_heat": 2.4}, {"branch": 1, "at": "q = (1/9, 0, 1/5)", "equivalent_wavevectors": 8, "frequency_cm-1": 31, "speed_km_per_s": 3.5, "lifetime_ps": 71, "percent_of_heat": 2.3}, {"branch": 2, "at": "q = (1/9, 0, 1/5)", "equivalent_wavevectors": 8, "frequency_cm-1": 32, "speed_km_per_s": 3.6, "lifetime_ps": 65, "percent_of_heat": 2.3}, {"branch": 3, "at": "q = (0, 0, 1/5)", "equivalent_wavevectors": 2, "frequency_cm-1": 36, "speed_km_per_s": 6.2, "lifetime_ps": 81, "percent_of_heat": 2.2}], "heat_capacity_weighted_anharmonic_linewidth_percent_of_frequency": 0.48, "cubic_forces_at_classical_thermal_displacements_percent_of_harmonic": 13, "four_phonon_percent_of_heat_carrying_phonons_scattering": 2, "tunnelling_percent_of_conductivity": 2}, "structure": {"cell": {"a": 5.797, "c": 11.597}, "sites": [["Ti", "8c", 0, 0, 0.2432], ["Ni", "8d", 0.2422, 0.25, 0.125], ["Al", "4a", 0, 0, 0], ["Sb", "4b", 0, 0, 0.5]], "relaxed_in": "r²SCAN", "starting_structure": "a calculated one from the Open Quantum Materials Database"}, "ground_state": {"method": "r²SCAN", "program": "dft", "energy_above_hull_meV_per_atom": 0, "magnetic_order": "none"}, "notes_on_the_results": {"notes": ["The conductivity would be 2% higher without four-phonon scattering, and unchanged in the relaxation-time approximation.", "Our own correction for the longest sound waves, which phono3py's mesh samples poorly, gives 13% of the conductivity.", "The grains' walls are taken to scatter every phonon. The conductivity in grains includes 0.25 W/(m K) of tunnelling, which was calculated again with the walls' scattering added to the modes' widths. The values by axis within one grain include tunnelling.", "By the fitted force constants, the lowest optical mode at Γ is 121 cm⁻¹, moving the atoms mostly perpendicular to c, with 70% of its kinetic energy on Sb and 20% on Ti; and the lowest mode of the waves that double the cell, at the zone-boundary point q = (0, 0, 1), is 91 cm⁻¹, moving the atoms mostly perpendicular to c, with 54% of its kinetic energy on Sb, 24% on Ni and 19% on Ti. A mode can be low because its atoms are heavy, so these shares needn't show which atom is held most loosely.", "A separate calculation of its harmonic spectrum, by frozen waves, found no imaginary mode at its own wavevectors."]}, "run_times": {"this_property": ["Drawing of randomly displaced supercells: 1 s on 4 vCPUs (AMD EPYC).", "r²SCAN single point, 98 runs: from 9 s (60 atoms, 9 k-points) to 33 s (60 atoms, 12 k-points) on 16 vCPUs, summing to 29 min.", "r²SCAN single point, 24 runs (36 atoms): from 22 s (9 k-points) to 38 s (12 k-points) on 4 vCPUs (AMD EPYC), summing to 12 min.", "r²SCAN DFPT permittivity and Born charges with their ground state (12 atoms, 200 k-points, further k-points of its own for the field's response): 32 s on 16 vCPUs (AMD EPYC).", "phono3py and FourPhonon, phonon Boltzmann transport with three-phonon scattering and randomly sampled four-phonon processes, after a fit of force constants to given forces (12 atoms, 810 three-phonon q-points): 3.6 min on 16 vCPUs (Intel Xeon).", "Together these used 9.7 vCPU-hours."]}}